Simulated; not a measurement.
{"formula": "La2Sn5", "space_group": "Cmmm", "property": "electric field gradients and quadrupole couplings", "method": {"name": "r²SCAN", "program": "dft", "known_error": "In our tests on 74 crystals, 83 quadrupole couplings of various elements lay typically 10% from the measured ones, and within 25% four times in five, though small ones can be far off."}, "notes": ["The gradients are for atoms at rest. Vzz is the tensor's principal value of largest size. A coupling is the size of eQVzz/h, for the isotope's tabulated quadrupole moment Q (Stone, IAEA, INDC(NDS)-0833, 2021). A site's number counts its element's sites in the structure's order.", "Spin–orbit coupling is left out, which can move the gradients at and beside Sn. In our tests it moved some heavy elements' by next to nothing, and Bi's in Bi₂Se₃ by over half."], "caution": "Some of these results are doubtful; see the notes after them.", "values": {"sites": {"La1": {"Vzz_1e21_V_per_m2": -2.26, "asymmetry": 0.51, "Vzz_axis": "along a", "isotope": "139La", "quadrupole_coupling_size_MHz": 11.3, "highest_NQR_line_MHz": 2.35}, "La2": {"Vzz_1e21_V_per_m2": 1.44, "asymmetry": 0.89, "Vzz_axis": "along b", "isotope": "139La", "quadrupole_coupling_size_MHz": 7.16, "highest_NQR_line_MHz": 1.4}, "Sn1": {"Vzz_1e21_V_per_m2": 17.4, "asymmetry": 0.47}, "Sn2": {"Vzz_1e21_V_per_m2": 16.2, "asymmetry": 0.4}, "Sn3": {"Vzz_1e21_V_per_m2": 19.0, "asymmetry": 0.43}, "Sn4": {"Vzz_1e21_V_per_m2": 17.0, "asymmetry": 0.02}, "Sn5": {"Vzz_1e21_V_per_m2": -18.6, "asymmetry": 0.64}, "Sn6": {"Vzz_1e21_V_per_m2": 17.4, "asymmetry": 0.5}}}, "structure": {"cell": {"a": 4.639, "b": 36.476, "c": 4.716}, "sites": [["La", "4i", 0, 0.2985, 0], ["La", "4i", 0, 0.4326, 0], ["Sn", "2a", 0, 0, 0], ["Sn", "2c", 0.5, 0, 0.5], ["Sn", "4i", 0, 0.1357, 0], ["Sn", "4j", 0, 0.0727, 0.5], ["Sn", "4j", 0, 0.2234, 0.5], ["Sn", "4j", 0, 0.3638, 0.5]], "relaxed_in": "r²SCAN", "starting_structure": "a measured one from the Crystallography Open Database"}, "ground_state": {"method": "r²SCAN", "program": "dft", "energy_above_hull_meV_per_atom": 0, "magnetic_order": "none"}, "notes_on_the_results": {"notes": ["At La2, a coarser mesh of k-points changes the gradient by 10%.", "At Sn1, Sn2, Sn3, Sn4, Sn5 and Sn6, a coarser mesh of k-points may change the gradient by up to a quarter, or by 0.04 × 10²¹ V/m² where it is small.", "Where the asymmetry is near 1, Vzz's sign and axis say little.", "The remaining notes are on the crystal's structure and ground state.", "Learned potentials relaxed some other structures of this formula and put them higher, and DFT didn't calculate them, so one may still be lower."]}, "run_times": {"this_property": ["r²SCAN single point with electric field gradients, 2 runs (14 atoms): 19 s (432 k-points) and 26 s (630 k-points) on 16 vCPUs (AMD EPYC)."]}}